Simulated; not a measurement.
{"material": "amorphous SiO₂/largely crystalline HfO₂ with an oxide layer of 75% Gd and 25% Lu", "family": "dipole layers between amorphous silica and largely crystalline hafnia", "design": {"dopant": "Gd", "codopant": "Lu", "share": 25}, "added_cations_1e14_per_cm2": {"Gd": 5.44, "Lu": 1.81}, "method": "Learned potentials made this structure. NEP89 quenched the two films, and PET-MAD relaxed them, and then, with every mass set to 25 u, melted the middle of the stack at 5000 K, held it at 3200 K for 4.5 ps, cooled it to 1400 K in 9 ps and then to 100 K, and relaxed it. r²SCAN in VASP at 420 eV (PAW, Γ point, dipole correction) then relaxed it for up to 12 steps, towards 0.12 eV/Å. Atoms tagged 0 stayed where the potentials put them, and those tagged 2 moved as one body. A threshold shift is the vacuum step of a blank, which is the same stack with a layer of HfO₂, less this stack's. The learned potential is poor for open 4f shells, so it melted Y in place of Gd, and only the DFT relaxation tells the two apart. There Gd is trivalent, with its 4f electrons held in the core, so their levels are left out of the gap. Our DFT code has no PAW file of Eu, Gd or Yb with 4f in the core, so VASP calculated these cells. The undoped ones are our DFT code's.", "check_against_measurements": "This method missed its check: for six elements, differences between mean shifts were 0.32 V off, where 0.25 was allowed and predicting no change gives 0.44. That supports a large change's direction, and not its size. The other quantities are unchecked. Measured with Gd alone, in other stacks: about −0.35 V from a cap of unknown dose, though +0.11 V without the gate's silicon overlayer (Caraveo-Frescas et al., Applied Physics Letters, 2012). No measured shift was compared for Lu.", "limits": "There is no silicon channel, gate metal or fixed charge, and the layer was put at the interface by hand. The potentials have no explicit long-range electrostatics. PET-MAD's energies favour large dipoles more than r²SCAN's do, so it probably exaggerates differences between layers. The slab's free faces can set its gap. The melt's height is fixed by an assumed volume for each oxide, which the added thickness mostly repeats.", "note": "This is one small glass. Its step scatters from glass to glass by 0.6 to 1.2 V, depending on the layer, so only the mean of many is a prediction. A state's shares are of its weight inside VASP's PAW spheres, and another division would give other shares.", "zero_of_the_shifts": "The blank only adds HfO₂ to HfO₂, which should shift nothing, yet its vacuum step lies 0.26 ± 0.05 V from that of the stack with no layer, for an unknown cause. So the zero of these shifts is unsure by about that much, and those from the blank were mostly more negative than the measured ones.", "threshold_shift_of_all_cells_V": {"mean": -0.464, "standard_error": 0.085, "cells": 128, "mean_from_the_stack_with_no_layer": -0.2}, "r2SCAN": {"vacuum_step_hafnia_less_silica_eV": 0.386, "slab_gap_eV": 3.779, "highest_filled_state_shares": {"O": 0.92, "Si": 0.0, "Hf": 0.08, "Gd": 0.0, "Lu": 0.0}, "lowest_empty_state_shares": {"O": 0.52, "Si": 0.32, "Hf": 0.01, "Gd": 0.15, "Lu": 0.0}, "threshold_shift_V": -1.355, "largest_force_left_eV_per_angstrom": 0.409, "dopants": {"Gd": {"effective_coordination_number": 4.63, "oxygen_bond_angstrom": 2.248, "share_of_its_oxygens_on_Si": 0.52, "share_of_its_oxygens_on_Hf": 0.56}, "Lu": {"effective_coordination_number": 5.23, "oxygen_bond_angstrom": 2.212, "share_of_its_oxygens_on_Si": 0.3, "share_of_its_oxygens_on_Hf": 0.7}}, "Si_O_Si_bridges": 42, "oxygens_on_one_Si": 12, "O_O_bonds": 0}, "structure_from_the_learned_potentials": {"cell_angstrom": [10.5, 10.5, 29.0], "elements": "O O O Si O O Si O O Si Si Si O O Si Si O Si O Si O Si Si Si O O Si O Si O O O Si Si O O Si O O Si O O Si O O O O O O O O O O Si O Si Si O O Si O O O O O O O O Si O O O O Hf Hf O O O O O O O O Hf Hf O O Hf O O O Hf O O O O Hf Hf O O O O Hf O Hf O O O Hf O Hf Hf O O O O O Hf Hf Hf O O O Hf Hf O O Hf O Hf O O O Hf O Hf O O O O Hf O Hf O Gd O O Lu O Gd Lu O O O O O O O Gd O Gd Gd O Gd", "tags": "01101111001111000100001000001101110101111011110100001100111001111000101021211221222121121211111111222211122221221211122112212211122222112112221111111111111111111111", "positions_angstrom": [[9.99, 1.163, 5.212], [6.817, 1.12, 10.614], [3.428, 6.328, 15.057], [6.334, 0.602, 7.002], [10.169, 8.079, 9.162], [7.541, 5.739, 12.833], [8.761, 5.26, 13.807], [0.526, 9.223, 11.279], [8.33, 4.993, 7.704], [7.31, 4.896, 8.968], [0.246, 1.399, 8.938], [3.69, 7.57, 9.114], [9.235, 1.231, 9.536], [0.707, 4.444, 10.632], [10.016, 8.405, 7.592], [2.273, 7.023, 6.822], [2.165, 5.665, 5.924], [7.583, 6.708, 11.511], [5.89, 4.426, 8.288], [10.462, 2.546, 6.001], [2.137, 4.033, 7.993], [7.879, 7.685, 5.778], [4.176, 3.921, 11.701], [8.198, 4.75, 6.088], [9.816, 9.944, 7.092], [5.176, 10.099, 6.45], [4.969, 8.501, 6.672], [7.59, 0.715, 5.983], [6.947, 2.725, 11.017], [7.331, 6.121, 10.008], [8.616, 7.689, 7.216], [5.395, 3.15, 10.929], [0.694, 3.972, 12.238], [9.681, 8.562, 10.618], [2.608, 6.528, 8.347], [7.416, 2.621, 12.524], [9.007, 10.452, 5.766], [1.744, 4.816, 13.082], [1.342, 2.274, 9.719], [7.888, 0.339, 9.673], [6.457, 0.748, 17.908], [3.49, 7.952, 6.227], [4.754, 6.929, 11.822], [9.055, 7.386, 11.539], [7.751, 3.62, 9.935], [8.174, 4.124, 14.825], [8.546, 9.016, 5.015], [9.681, 4.392, 12.782], [6.987, 0.029, 8.367], [0.841, 7.789, 6.871], [8.214, 6.169, 5.245], [1.482, 3.083, 5.64], [4.315, 6.705, 10.294], [8.917, 10.414, 15.644], [6.249, 7.796, 5.934], [5.566, 3.624, 6.889], [1.837, 3.806, 9.602], [6.26, 7.59, 11.803], [1.019, 10.468, 9.052], [2.477, 4.132, 6.408], [10.492, 2.224, 7.584], [9.594, 6.37, 14.594], [3.896, 7.892, 12.71], [2.809, 8.77, 9.728], [4.748, 5.339, 12.376], [5.664, 2.043, 7.202], [4.088, 3.887, 6.261], [4.992, 8.235, 8.26], [1.785, 9.846, 10.365], [6.736, 4.058, 5.841], [3.184, 4.092, 10.447], [9.41, 3.754, 5.658], [3.611, 0.525, 21.971], [8.952, 3.551, 16.731], [2.199, 5.782, 22.456], [7.304, 3.607, 18.128], [2.476, 9.35, 20.422], [8.82, 2.284, 23.936], [8.822, 9.279, 23.937], [2.279, 2.35, 20.374], [1.084, 0.533, 22.171], [6.335, 4.034, 22.171], [0.762, 9.283, 23.983], [8.739, 7.524, 19.853], [10.116, 0.532, 23.563], [1.889, 4.366, 18.241], [1.642, 8.84, 14.891], [2.2, 9.282, 22.457], [7.586, 9.285, 20.323], [8.821, 5.784, 23.938], [9.592, 0.12, 14.128], [8.784, 3.977, 19.784], [7.691, 2.245, 20.368], [4.839, 9.723, 19.443], [7.551, 5.7, 20.146], [7.685, 7.655, 18.121], [3.506, 8.418, 14.669], [5.453, 2.598, 17.733], [8.863, 7.527, 21.979], [3.57, 9.28, 23.929], [8.864, 0.528, 21.98], [0.761, 2.283, 23.984], [3.786, 7.843, 19.85], [10.097, 5.589, 19.943], [1.401, 2.312, 17.446], [6.336, 0.535, 22.171], [3.61, 4.029, 21.973], [1.082, 4.032, 22.168], [4.863, 7.532, 23.558], [2.631, 5.862, 20.254], [7.451, 9.283, 22.464], [2.198, 2.283, 22.456], [0.332, 3.693, 15.977], [6.009, 2.282, 23.984], [5.299, 3.253, 15.929], [1.659, 0.477, 18.398], [3.673, 10.384, 13.865], [4.863, 0.531, 23.556], [10.116, 4.032, 23.562], [6.598, 5.753, 18.095], [4.976, 1.865, 19.888], [1.085, 7.532, 22.17], [6.336, 7.534, 22.173], [3.314, 3.967, 19.669], [4.863, 4.032, 23.557], [6.01, 5.782, 23.985], [8.656, 1.55, 15.949], [6.56, 0.587, 19.886], [8.767, 5.434, 17.47], [7.45, 2.283, 22.463], [3.568, 2.28, 23.927], [3.57, 5.784, 23.928], [0.763, 5.781, 23.983], [10.115, 7.531, 23.562], [0.696, 6.814, 16.767], [1.075, 6.25, 18.699], [3.612, 7.528, 21.972], [4.979, 4.442, 18.667], [2.496, 7.695, 18.39], [8.86, 4.031, 21.98], [7.45, 5.783, 22.465], [6.01, 9.284, 23.984], [3.221, 0.638, 19.738], [3.413, 2.297, 18.0], [5.979, 9.011, 17.367], [1.472, 1.198, 15.828], [3.846, 2.878, 12.874], [1.492, 9.224, 17.145], [4.07, 9.056, 16.432], [1.322, 5.555, 15.09], [9.132, 7.476, 16.498], [9.962, 9.58, 16.581], [0.598, 2.37, 12.671], [10.334, 7.994, 18.88], [9.977, 2.926, 18.428], [2.6, 0.309, 11.349], [5.292, 7.156, 18.781], [6.277, 6.243, 16.203], [9.1, 2.258, 13.737], [7.636, 9.397, 15.767], [4.444, 0.899, 12.261], [1.432, 0.383, 13.875], [8.375, 9.504, 10.418], [5.191, 5.032, 14.826]]}, "structure_after_r2SCAN": {"cell_angstrom": [10.5, 10.5, 29.0], "elements": "O O O Si O O Si O O Si Si Si O O Si Si O Si O Si O Si Si Si O O Si O Si O O O Si Si O O Si O O Si O O Si O O O O O O O O O O Si O Si Si O O Si O O O O O O O O Si O O O O Hf Hf O O O O O O O O Hf Hf O O Hf O O O Hf O O O O Hf Hf O O O O Hf O Hf O O O Hf O Hf Hf O O O O O Hf Hf Hf O O O Hf Hf O O Hf O Hf O O O Hf O Hf O O O O Hf O Hf O Gd O O Lu O Gd Lu O O O O O O O Gd O Gd Gd O Gd", "tags": "01101111001111000100001000001101110101111011110100001100111001111000101021211221222121121211111111222211122221221211122112212211122222112112221111111111111111111111", "positions_angstrom": [[9.99, 1.163, 5.212], [6.825, 1.197, 10.613], [3.929, 6.844, 15.043], [6.334, 0.602, 7.002], [10.174, 8.116, 9.15], [7.615, 6.02, 12.986], [9.061, 5.763, 13.788], [0.539, 9.249, 11.234], [8.33, 4.993, 7.704], [7.31, 4.896, 8.968], [0.233, 1.51, 8.995], [3.66, 7.606, 9.116], [9.212, 1.296, 9.535], [0.902, 4.834, 10.521], [10.016, 8.405, 7.592], [2.273, 7.023, 6.822], [2.165, 5.665, 5.924], [7.56, 6.783, 11.518], [5.89, 4.426, 8.288], [10.462, 2.546, 6.001], [2.137, 4.033, 7.993], [7.879, 7.685, 5.778], [4.191, 4.022, 11.761], [8.198, 4.75, 6.088], [9.816, 9.944, 7.092], [5.176, 10.099, 6.45], [4.969, 8.501, 6.672], [7.59, 0.715, 5.983], [7.063, 2.801, 11.043], [7.304, 6.083, 10.058], [8.616, 7.689, 7.216], [5.522, 3.268, 11.119], [0.904, 4.512, 12.161], [9.693, 8.615, 10.604], [2.608, 6.528, 8.347], [7.721, 2.764, 12.458], [9.007, 10.452, 5.766], [1.994, 5.382, 12.916], [1.206, 2.474, 9.812], [7.889, 0.39, 9.673], [7.039, 1.524, 17.819], [3.49, 7.952, 6.227], [4.686, 7.049, 11.838], [9.039, 7.436, 11.479], [7.791, 3.613, 9.861], [8.62, 4.618, 14.855], [8.546, 9.016, 5.015], [9.878, 4.939, 12.644], [6.987, 0.029, 8.367], [0.841, 7.789, 6.871], [8.214, 6.169, 5.245], [1.482, 3.083, 5.64], [4.25, 6.764, 10.316], [9.468, 11.012, 15.633], [6.249, 7.796, 5.934], [5.566, 3.624, 6.889], [1.897, 3.924, 9.61], [6.229, 7.655, 11.751], [1.033, 10.605, 9.072], [2.477, 4.132, 6.408], [10.492, 2.224, 7.584], [9.908, 6.929, 14.46], [3.912, 8.136, 12.663], [2.785, 8.848, 9.634], [4.773, 5.457, 12.392], [5.664, 2.043, 7.202], [4.088, 3.887, 6.261], [4.992, 8.235, 8.26], [1.786, 9.905, 10.358], [6.736, 4.058, 5.841], [3.31, 4.066, 10.391], [9.41, 3.754, 5.658], [4.215, 1.336, 21.836], [9.483, 4.15, 16.722], [2.803, 6.593, 22.321], [7.825, 4.312, 18.058], [3.059, 10.128, 20.298], [9.424, 3.094, 23.801], [9.426, 10.09, 23.802], [2.876, 3.147, 20.256], [1.688, 1.343, 22.036], [6.939, 4.844, 22.036], [1.366, 10.094, 23.848], [9.364, 8.32, 19.748], [10.72, 1.342, 23.428], [2.448, 5.114, 18.146], [2.156, 9.523, 15.022], [2.804, 10.092, 22.322], [8.178, 10.076, 20.176], [9.425, 6.594, 23.803], [10.168, 0.69, 14.141], [9.363, 4.771, 19.689], [8.277, 3.037, 20.257], [5.393, 10.491, 19.32], [8.132, 6.484, 20.043], [8.311, 8.336, 18.044], [3.934, 8.942, 14.644], [5.996, 3.327, 17.648], [9.467, 8.337, 21.844], [4.174, 10.09, 23.794], [9.468, 1.338, 21.845], [1.365, 3.094, 23.849], [4.333, 8.625, 19.718], [10.66, 6.386, 19.816], [1.952, 3.049, 17.474], [6.94, 1.345, 22.036], [4.214, 4.84, 21.838], [1.686, 4.843, 22.033], [5.467, 8.343, 23.423], [3.206, 6.653, 20.13], [8.055, 10.094, 22.329], [2.802, 3.094, 22.321], [0.835, 4.312, 15.942], [6.613, 3.093, 23.849], [5.828, 3.887, 15.812], [2.198, 1.239, 18.39], [4.191, 10.711, 13.674], [5.467, 1.342, 23.422], [10.72, 4.842, 23.427], [7.158, 6.479, 18.067], [5.583, 2.636, 19.777], [1.689, 8.342, 22.035], [6.94, 8.344, 22.038], [3.889, 4.763, 19.565], [5.467, 4.842, 23.422], [6.614, 6.592, 23.85], [9.213, 2.134, 15.963], [7.17, 1.384, 19.791], [9.312, 6.056, 17.426], [8.054, 3.094, 22.328], [4.172, 3.091, 23.792], [4.174, 6.594, 23.793], [1.367, 6.592, 23.848], [10.719, 8.342, 23.427], [1.11, 7.43, 16.675], [1.644, 7.003, 18.586], [4.216, 8.338, 21.836], [5.521, 5.194, 18.515], [3.059, 8.432, 18.241], [9.464, 4.841, 21.845], [8.055, 6.594, 22.33], [6.614, 10.095, 23.849], [3.821, 1.414, 19.653], [3.973, 3.029, 17.932], [6.56, 9.741, 17.322], [2.048, 1.903, 15.871], [3.728, 2.861, 12.764], [1.916, 9.966, 17.217], [4.742, 9.603, 16.251], [1.806, 6.125, 15.036], [9.569, 8.056, 16.34], [10.437, 10.16, 16.608], [0.888, 2.946, 12.648], [11.005, 8.787, 18.859], [10.535, 3.631, 18.409], [2.61, 0.39, 11.293], [5.862, 7.897, 18.698], [6.991, 6.951, 16.141], [9.428, 2.731, 13.697], [8.183, 10.014, 15.677], [4.594, 1.006, 11.86], [2.0, 1.12, 13.925], [8.38, 9.558, 10.405], [5.84, 5.719, 14.825]]}, "run_times": ["melt and quench of 2 cells with the learned potential PET-MAD, 64 runs (164 atoms): 1,991 to 5,593 s each on 4 vCPUs (AMD EPYC, Intel Xeon).", "r²SCAN relaxation in VASP, 128 runs (164 atoms): 2,190 to 6,919 s each on 16 vCPUs (AMD EPYC, Intel Xeon).", "a step, with no result as it stopped with an error, 8 runs: 3,705 to 4,633 s each on 16 vCPUs (AMD EPYC, Intel Xeon)."]}